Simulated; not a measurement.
{"formula": "KNa2YSi6O15", "space_group": "Imma", "property": "point defect", "of": {"defect": "N on O's site", "site": ["O", "8h", 0, 0.1202, 0.408]}, "method": {"name": "r²SCAN supercell at one k-point, searched from several starting structures in PBEsol, relaxed in VASP, given its energies by single points in our DFT code, corrected for its size, and set against HSE06's band edges", "program": "VASP 6.6.1 for the supercells' structures, with our DFT code for their energies, our DFT code for the band edges and the permittivity, and pydefect 0.10.1 for the correction", "known_error": "Twenty-four acceptors' levels were 0.26 eV from measured ones on average, and mostly too deep; formation energies were 0.5 eV off for Schottky and Frenkel pairs, nearly all in halides, and a like calculation of neutral oxygen vacancies was 0.8 eV off. All those tests but the oxygen vacancies' had VASP's energies for the supercells, and not our DFT code's. The cells weren't relaxed again in our DFT code, which would usually change the energies only slightly. A capture's relaxation and emission peak are more sensitive to that."}, "notes": ["The remaining notes are on the crystal's structure and ground state.", "The gap in r²SCAN is typically 20 to 30% too narrow, by our tests."], "caution": "Some of these results are doubtful; see the notes after them.", "structure": {"cell": {"a": 8.567, "b": 14.973, "c": 10.611}, "sites": [["K", "4e", 0, 0.25, 0.1803], ["Na", "8g", 0.25, 0.508, 0.25], ["Y", "4a", 0, 0, 0], ["Si", "8h", 0, 0.15, 0.7154], ["Si", "16j", 0.1722, 0.1456, 0.4686], ["O", "4e", 0, 0.25, 0.7749], ["O", "8h", 0, 0.0724, 0.8163], ["O", "8h", 0, 0.1202, 0.408], ["O", "8i", 0.2043, 0.25, 0.429], ["O", "16j", 0.1526, 0.1391, 0.6218], ["O", "16j", 0.1906, 0.0862, 0.0847]], "relaxed_in": "r²SCAN", "starting_structure": "a calculated one from the Materials Project"}, "values": {"host_band_gap_eV": 6.71, "stable_charges": [0, -1], "further_charges_may_be_stable": true, "transition_levels": [{"charges": "0/-1", "above_valence_band_eV": 2.83, "below_conduction_band_eV": 3.88}], "formation_energy_with_fermi_level_at_valence_band_top_eV": {"0": 2.4, "-1": 5.22}, "formation_energy_with_fermi_level_in_mid_gap_eV": 1.87, "growth_for_these_energies": {"favours_the_defect": "most", "chemical_potentials_from_elements_at_0_K_eV": {"N": -1.03, "O": -3.81}, "in_equilibrium_with": ["N₂ gas at 1000 K and 1 bar", "solid Si₂ON₂ from the Materials Project", "solid K₃YSi₂O₇ (structure by analogy)", "solid NaSiON (structure by analogy)", "solid NaYSiO₄ from the Materials Project"]}, "unpaired_electrons": {"0": 1, "-1": 0}, "capture_of_a_carrier": {"charge_before": 0, "captures": "electron", "zero_phonon_line_eV": 3.88, "relaxation_energy_eV": 1.46, "mean_phonon_energy_meV": 87, "huang_rhys_factor": null, "classical_barrier_to_nonradiative_capture_eV": null, "emission_peak_if_radiative_eV": 2.42, "emission_width_at_300_K_eV": 0.87}}, "ground_state": {"method": "r²SCAN", "program": "our DFT code", "energy_above_hull_meV_per_atom": 0, "magnetic_order": "none"}, "notes_on_the_results": {"notes": ["Charges from +1 to −1 were calculated, in a supercell of 100 atoms whose images lie 10.1 Å apart. There, at one mean-value k-point, away from Γ, VASP relaxed eleven defect structures with PBEsol, and then, with r²SCAN, the best at each charge that the defect held. A relaxation stops, often at its first step in the second functional, once it is predicted to gain under 4 meV more in the first or 8 meV in the second, and that gain is counted. One that runs out of steps may have up to 50 meV left. The size correction (after Kumagai and Oba) uses a static permittivity of 5.8 to 7.6 by axis. Of three sites it is on the one that is lowest at a charge of −1, by 0.22 and 1.10 eV in PBEsol. Its other charges were started only there, and on another site its levels may differ. Of the six sites that O has, only three were calculated.", "Aligned by the mean electrostatic potential, HSE06's valence-band top lies 0.84 eV below r²SCAN's, and its conduction-band bottom 0.28 eV above r²SCAN's, whose gap is 5.60 eV with the supercell's settings. Unless it is said below, a deep level stays put while those edges move, so its depth changes by that edge's shift.", "The formation energies and levels are from single points in our DFT code with r²SCAN, at the same k-point, on the structures that VASP relaxed: the perfect cell's and the defect's at charges of +1, 0 and −1. The elements' energies are our DFT code's too, as the chemical potentials are. The structures, the spins, the orbitals that decide which states count and the relaxation that follows a capture are VASP's. So are r²SCAN's own gap and band edges above.", "At a charge of −1, it has 2 Si at 1.66 Å, where O had 2 Si at 1.65 Å. At a charge of 0, with one unpaired electron and 75% of the atoms' spin on one N, it has 2 Si at 1.74 Å, where O had 2 Si at 1.65 Å. At a charge of +1, it has 2 Si at 1.73 Å, where O had 2 Si at 1.65 Å.", "At a charge of 0 the defect can capture an electron from the conduction-band bottom, which frees 3.88 eV. The atoms then move, by 3.0 amu^½ Å in mass-weighted distance, and give 1.46 eV to phonons, so the emission peaks at 2.42 eV. Of that relaxation, 0.45 eV is the correction for the cell's size, mostly for the ions' polarisation beyond it. The motion and its forces are only those within the cell. By the forces that set off that motion, the phonons' mean energy is 87 meV. That makes the band 0.84 eV wide at half its height in the cold, and 0.87 eV at 300 K. The classical barrier to capture and the Huang–Rhys factor are too sensitive to the small forces that were left on the initial structure to be given. Any error in HSE06's gap passes into these energies. Stiff modes rule the phonons' mean energy, so a Huang–Rhys factor made from it would be a lower bound. In our tests in GaN, this method's emission peaks were 0.15 to 0.9 eV too low.", "At a charge of +1, but for the move of the valence-band top to HSE06's, holes are bound hardly more deeply than in the perfect crystal, if at all, and may lie on the host. So that charge isn't counted. Whether a charge more positive than 0 is stable isn't known, since that turns on an energy that this method can't give.", "These numbers aren't settled, and are only for information. With the Fermi level at the valence-band top, the formation energy came out at 2.09 eV at a charge of +1. Counted from the valence-band top, the runs put the level (+1/0) at 0.31 eV.", "N₂ and O₂ are taken as no richer than at 1000 K and 1 bar, and all else is at 0 K. With the Fermi level less than 1.49 eV below the conduction-band bottom its energy is below zero, so it would form until it had pushed the Fermi level back.", "Only the nearest neighbours are listed, so longer bonds may be left out. HSE06 often makes so wide a gap too narrow, by a few tenths of an eV or, in the widest, by over 2 eV, so levels may lie further from one edge or both than is given, and one just inside the true gap may be missed. The edges' error also passes into the formation energies of charged states, and of those with a shallow or localised carrier."]}, "run_times": {"this_property": ["Our DFT code, r²SCAN single point (50 atoms, 16 k-points): 23 s on 4 vCPUs (AMD EPYC).", "Our DFT code, HSE06 single point with band energies (50 atoms, 16 k-points, bands at 2 k-points): 3.1 min on 32 vCPUs (AMD EPYC).", "Our DFT code, r²SCAN single point with band energies (50 atoms, 36 k-points, bands at 4 k-points): 26 s on 16 vCPUs (AMD EPYC).", "Our DFT code, r²SCAN DFPT Γ-point phonons, permittivity and Born charges with their ground state (50 atoms, 16 k-points, further k-points of its own for the field's response): 2.2 min on 16 vCPUs (AMD EPYC).", "pydefect, finite-size charge corrections, 12 runs: 2 to 3 s each on 4 vCPUs (AMD EPYC), summing to 34 s.", "Our DFT code, r²SCAN single point, 4 runs (100 atoms, 1 k-point): from 14 s to 61 s (spin-polarised) on 4 vCPUs (Intel Xeon), summing to 2.2 min.", "Its runs, timed or not, include those on the perfect crystal, and any on an element, but not those behind its hull of competing phases."]}}